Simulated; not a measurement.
{"formula": "MnV4O12", "space_group": "C2", "property": "lattice thermal conductivity", "of": {"temperature_K": 600}, "method": {"name": "the phonons' Boltzmann equation with three-phonon, four-phonon and isotope scattering but none by spins, and wave-like tunnelling between branches, on forces from r²SCAN+U", "program": "The DFT code, phono3py 4.13 and FourPhonon 1.3, with our own scripts for the force constants", "known_error": "In our tests near 300 K, some in PBEsol, crystals that were too anharmonic for this method or had imaginary modes came out at 0.3 to 4 times the measured value."}, "notes": ["The crystal is taken as perfectly ordered, and any mixing of its elements on one kind of site, as in a solid solution, would usually lower the conductivity, and greatly if their masses differ widely.", "The forces are those of the antiferromagnetic state that was calculated, at 0 K. Heat that the spins carry is left out, and so is their scattering of phonons. That scattering would lower the lattice's part, above all where the spins are disordered. In our test at 300 K, MnF₂, MnO and MnTe, and NiO and Fe₂O₃ with a U, came out at 0.7 to 1.4 times their measured conductivities, but Cr₂O₃ at 3.4 times.", "An element's sites are numbered in the order in which the structure lists them.", "Wavevectors q are in the reciprocal axes of the conventional cell.", "The remaining notes are on the crystal's structure and ground state.", "In our tests on oxides, the gap in r²SCAN with a U missed measured ones by 0.5 eV on average, and was about as often too wide as too narrow.", "r²SCAN+U can choose the wrong magnetic order, or give one to a crystal that really has none."], "caution": "Some of these results are doubtful; see the notes after them.", "structure": {"cell": {"a": 9.809, "b": 8.482, "c": 5.883, "beta": 109.69}, "sites": [["Mn", "2a", 0, 0.0056, 0], ["V", "4c", 0.1993, 0.6686, 0.983], ["V", "4c", 0.2201, 0.4902, 0.5095], ["O", "4c", 0.0997, 0.0054, 0.3308], ["O", "4c", 0.1208, 0.1702, 0.9538], ["O", "4c", 0.1307, 0.5763, 0.7022], ["O", "4c", 0.1318, 0.8544, 0.9602], ["O", "4c", 0.156, 0.5621, 0.2002], ["O", "4c", 0.1826, 0.3075, 0.4928]], "relaxed_in": "r²SCAN+U (U = 1.7 eV on Mn and 1 eV on V)", "starting_structure": "a calculated one from the Materials Project"}, "values": {"conductivity_W_per_m_K": null}, "ground_state": {"method": "r²SCAN+U", "program": "dft", "energy_above_hull_meV_per_atom": 66, "magnetic_order": "antiferromagnetic"}, "notes_on_the_results": {"notes": ["The conductivity isn't settled, since the calculation gives its phonons a mean width of 10.8% of their frequencies, which is too wide for the method, whose limit is 8%. That width may be the method's error, since the crystal has stiff bonds, with phonons up to 1065 cm⁻¹, and where such bonds swing, as in a molecular ion, this method can overstate four-phonon scattering. Without four-phonon scattering, whose calculated rates are unsure once they are so high, the mean width would be 5.2%. The fitted force constants give no imaginary phonon.", "The solution itself came to 1.10 W/(m K), as a mean over directions. That and the figures below may be far off, and count as no values. In our tests, crystals that were too anharmonic mostly came out at 0.4 to 0.9 times their measured conductivities, but CuI at 4 times. The force constants were fitted to the forces in 70 randomly displaced supercells, with Born charges found by perturbation theory with PBEsol+U, on the crystal as relaxed in that, with a U of 3.9 eV on Mn and 2.4 eV on V.", "By direction, the solution came to 0.96 W/(m K) along a, 1.11 along b and 1.22 along c.", "The heat capacity is 2.74 MJ/(m³ K). In displacements as large as classical thermal motion's, the cubic forces are 22% of the harmonic ones. The strongest bonds set that figure, which says little of a loosely held atom. Over all the modes, most of which carry little heat, the phonons' widths are on average 10.8% of their frequencies, and would be 5.2% without four-phonon scattering. Four-phonon collisions make 42% of the scattering of those that carry the heat.", "Half of the heat is carried by phonons below 91 cm⁻¹, and nine tenths below 698, in a spectrum that reaches 1065 and whose widest gap runs from 592 to 673. Half is carried by free paths of over 0.57 nm, in modes that hold 3.2% of the heat capacity. Half is carried by phonons that are faster than 1.9 km/s, and half by those that live longer than 0.36 ps. These medians follow whichever modes still carry the heat, so more scattering can raise them.", "By frequency, in steps of 100 cm⁻¹ from zero, the shares of the heat are 51, 15, 12, 7, 2, 3, 1, 5 and 2%, with 3% above 900. By branch, counted from the lowest at each wavevector, the first 6 carry 15, 17, 16, 1, 1 and 3%, and the other 45 together 48%.", "These are the 8 modes with the largest shares of the heat on this mesh of 450 wavevectors, each with its number of equivalent wavevectors, its frequency, speed and lifetime, and their joint share: branch 3 at q = (0, 1/5, 0), ×2, 35 cm⁻¹, 4.1 km/s, 3.6 ps, 3.1%; branch 2 at q = (0, 1/5, 0), ×2, 27 cm⁻¹, 3.3 km/s, 4.8 ps, 2.6%; branch 3 at q = (0, 0, 1/9), ×2, 35 cm⁻¹, 4.7 km/s, 3.1 ps, 2.6%; branch 1 at q = (1/5, 0, 0), ×2, 21 cm⁻¹, 2.8 km/s, 6.0 ps, 2.0%; branch 2 at q = (1/5, 1/5, 0), ×4, 30 cm⁻¹, 2.6 km/s, 3.7 ps, 2.0%; branch 3 at q = (1/5, 0, −1/9), ×2, 44 cm⁻¹, 5.0 km/s, 1.8 ps, 2.0%; branch 3 at q = (0, 1/5, 1/9), ×4, 50 cm⁻¹, 4.0 km/s, 1.4 ps, 1.8%; branch 3 at q = (1/5, 1/5, 0), ×4, 53 cm⁻¹, 3.6 km/s, 1.7 ps, 1.8%. The modes nearest Γ also stand for the longer waves that the mesh misses, so their shares, and those of the lowest frequencies, depend on the mesh. The four-phonon rates are sampled at random, so the lifetime and share of a mode that is scattered mostly that way can be far off.", "It would be 33% higher without four-phonon scattering, the same with one isotope of each element, and the same by relaxation times, which treat every collision as resisting the flow. Tunnelling between modes gives 70% of it, or 0.76 W/(m K), which is left out of the shares of the heat above. Our own correction for the longest sound waves, which phono3py's mesh samples poorly, gives 4% of the conductivity. In grains of 100 nm, whose walls scatter every phonon, it is 1.08 W/(m K), or 98% as much. That includes 0.77 W/(m K) of tunnelling, which was calculated again with the walls' scattering added to the modes' widths. Of the heat in those grains, tunnelling aside, half is carried below 111 cm⁻¹ and nine tenths below 703, and the lowest three branches carry 45%. With tunnelling, the conductivity within such a grain is 0.95 W/(m K) along a, 1.09 along b and 1.21 along c. Tunnelling isn't calculated again for the mean values without four-phonon scattering and with one isotope of each element, but is held at 0.76 W/(m K).", "By the fitted force constants, the lowest optical mode at Γ is 74 cm⁻¹, with 60% of its kinetic energy on O (30% on O6 and 14% on O3) and 39% on V (30% on V2); and the lowest mode of the waves that double the cell, at the zone-boundary point q = (1, 0, 0), is 9 cm⁻¹, with 55% of its kinetic energy on O (16% on O4 and 12% on O6) and 44% on V (28% on V1 and 17% on V2). Under 40 cm⁻¹ the fit can be off by tens of cm⁻¹, and can hide a weak instability. A mode can be low because its atoms are heavy, so these shares needn't show which atom is held most loosely.", "At 600 K its phonons are strongly damped. Heat then also shifts their frequencies, which is left out, and can change the value by a third or more. The widths and the four-phonon share may be too high, and the conductivity too low, since the crystal has stiff bonds, with phonons up to 1065 cm⁻¹, and where such bonds swing, as in a molecular ion, this method can overstate four-phonon scattering.", "In its harmonic spectrum, by frozen waves, a mode at Γ or on the zone's boundary is too soft, beside the calculation's noise, to be sure of its frequency or that it's real."]}, "run_times": {"this_property": ["Drawing of randomly displaced supercells: 4 s on 4 vCPUs (AMD EPYC).", "r²SCAN+U single point, 74 runs (spin-polarised): from 28 s (102 atoms, 4 k-points) to 5.7 min (170 atoms, 6 k-points) on 16 vCPUs (Intel Xeon), summing to 2.7 h.", "PBEsol+U single point, 2 runs (34 atoms, spin-polarised): 35 s (24 k-points) and 1.8 min (90 k-points) on 4 vCPUs (Intel Xeon 6975P-C).", "PBEsol+U relaxation (34 atoms, 24 k-points, spin-polarised, 6 steps): 86 s on 4 vCPUs (Intel Xeon Platinum 8175M).", "PBEsol+U single point with band energies, 2 runs (34 atoms, 90 k-points, spin-polarised): 1.8 min (bands at 11 k-points) and 6.5 min (bands at 82 k-points) on 4 vCPUs.", "PBEsol+U single point with band energies (34 atoms, 90 k-points, bands at 44 k-points, spin-polarised): 49 s on 16 vCPUs (AMD EPYC).", "PBEsol+U DFPT permittivity and Born charges with their ground state (34 atoms, 48 k-points, further k-points of its own for the field's response, spin-polarised): 2.0 min on 16 vCPUs (AMD EPYC).", "phono3py and FourPhonon, phonon Boltzmann transport with three-phonon scattering and randomly sampled four-phonon processes, after a fit of force constants to given forces (17 atoms, 450 three-phonon q-points): 11 min on 16 vCPUs (AMD EPYC).", "Together these used 48 vCPU-hours."]}}